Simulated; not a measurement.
{"material": "amorphous Si₃N₄ on SiGe", "family": "amorphous insulators on silicon, germanium and other cubic channels", "design": {"channel": "SiGe", "host": "Si", "guest": null, "share": 0.3, "nitrogen": 1}, "what": "one periodic stack of amorphous Si₃N₄ and SiGe(001), with two interfaces", "formula": "Ge44N104Si114", "method": "A stack is periodic, with two abrupt interfaces on SiGe(001), and has no native oxide, interlayer, hydrogen or fixed charge. The insulator has just enough extra anions to take the electrons of the faces' cut bonds. The channel is an unstrained, ordered cell of eight atoms, and not a random alloy. The insulator was melted and quenched between the faces by the learned potential PET-MAD, with every mass set to 25 u, under restraints that keep the channel whole, its back bonds free of anions, the anions apart and the film unpolarised. Then r²SCAN relaxed it for up to about eight steps at one k-point, with the channel's inner planes held, and lined up the two sides by the potentials at their atoms. The insulator's edges are medians over 4 cells of the glass alone, which PET-MAD quenched and r²SCAN relaxed. They are from PBE0 with 1/ε∞ of exact exchange, in one snapshot of PET-MAD's zero-point and 300 K vibrations. The channel's edges are HSE06's at r²SCAN's lattice, with the valence edge raised as spin–orbit coupling raises r²SCAN's. The code is our DFT code, but for the channel's lattice and spin–orbit shift and the glass's ε∞, which are VASP's.", "check_against_measurements": {"summary": "This method failed its check, against internal photoemission from one group on 12 channels and photoemission from seven groups on silicon. Between channels, a change in the insulator's conduction edge over the channel's valence edge was 0.68 eV off (root mean square), where 0.5 was allowed and predicting no change gives 0.70. A change of insulator was 0.69 eV off for electrons, against 0.64, and 0.87 for holes, against 0.92. Without silica, both were about twice as far off as predicting no change. Against internal photoemission, the conduction edges of insulators other than silica lay 0.5 eV too low on silicon, on average, and 0.5 eV too high on germanium. Barriers for holes were 0.7 eV too high on average, and Al₂O₃'s and HfO₂'s on silicon 0.9 to 2.3 eV too high. Nine of the alloy channels weren't compared, SiGe among them. The channel's gap, which the barrier for electrons subtracts, is unchecked, as are the density, the permittivity and the bonds.", "properties": {}}, "caveats": ["The potential feels no long-range field, and it sets where the ions near the interface end up, and so the interface's dipole. Melting eight pairs again in r²SCAN moved their mean barriers by up to 0.7 eV, and the standard errors leave that out.", "A stack has a gap if r²SCAN gives it over 0.3 eV at its one k-point. The others are averaged in, and the mean is unsound if they are the majority.", "By our own rule, a cell is partly crystallised if its cations' strongest Bragg peak is over half a perfect crystal's. Glassy ones have 0.15 to 0.4 of it, and some lie between.", "The hybrid's gaps of these glasses can miss those of real films by about 2 eV either way. Silica's is 9.9 eV against a measured 8.9 (Afanas'ev and Stesmans, 2000)."], "this_stack": {"electron_barrier_ev": null, "hole_barrier_ev": null, "r2scan_gap_at_one_k_point_ev": 0.088}, "mean_of_all_stacks": {"electron_barrier_ev": null, "hole_barrier_ev": null, "percent_with_a_gap": 20.0}, "partly_crystallised": false, "strongest_bragg_peak_of_the_cations": 0.16, "mean_atom_of_the_channel_faces": {"bonds_to_insulator_anions": 1.75, "bonds_to_insulator_cations": 0.25, "bonds_along_the_face": 0.0, "share_with_under_four_bonds": 0.188}, "largest_force_left_ev_angstrom": 0.125, "quench_ps": 13.8, "structure_from_learned_potential": {"lattice_angstrom": [[11.106, 0.0, 0.0], [0.0, 11.106, 0.0], [0.0, 0.0, 32.231]], "sites_fractional": [["Si", 0.9845, 0.9847, 0.4263], ["Ge", 0.2486, 0.2549, 0.438], ["Si", 0.9926, 0.4802, 0.4368], ["Ge", 0.2937, 0.7722, 0.4265], ["Si", 0.5058, 0.9821, 0.4288], ["Ge", 0.7751, 0.2686, 0.4336], ["Si", 0.4795, 0.4524, 0.4394], ["Ge", 0.7797, 0.773, 0.4345], ["Si", 0.1154, 0.3663, 0.3899], ["Ge", 0.3809, 0.1286, 0.3919], ["Si", 0.1295, 0.8721, 0.3894], ["Ge", 0.3941, 0.6088, 0.3909], ["Si", 0.6152, 0.3614, 0.3911], ["Ge", 0.8878, 0.1338, 0.3843], ["Si", 0.6348, 0.8699, 0.3872], ["Ge", 0.8942, 0.6272, 0.3911], ["Si", 0.0079, 0.2528, 0.3417], ["Ge", 0.2504, 0.0061, 0.3468], ["Si", 0.0076, 0.7505, 0.3451], ["Ge", 0.2439, 0.4989, 0.3479], ["Si", 0.5008, 0.2449, 0.3449], ["Ge", 0.7498, 0.0051, 0.3449], ["Si", 0.5056, 0.7479, 0.3457], ["Ge", 0.7464, 0.503, 0.3492], ["Si", 0.1223, 0.125, 0.3015], ["Ge", 0.3778, 0.375, 0.3015], ["Si", 0.1223, 0.625, 0.3015], ["Ge", 0.3778, 0.875, 0.3015], ["Si", 0.6223, 0.125, 0.3015], ["Ge", 0.8778, 0.375, 0.3015], ["Si", 0.6223, 0.625, 0.3015], ["Ge", 0.8778, 0.875, 0.3015], ["Si", 0.0027, 0.0, 0.2584], ["Ge", 0.2472, 0.25, 0.2584], ["Si", 0.0027, 0.5, 0.2584], ["Ge", 0.2472, 0.75, 0.2584], ["Si", 0.5027, 0.0, 0.2584], ["Ge", 0.7472, 0.25, 0.2584], ["Si", 0.5027, 0.5, 0.2584], ["Ge", 0.7472, 0.75, 0.2584], ["Si", 0.1223, 0.375, 0.2154], ["Ge", 0.3778, 0.125, 0.2154], ["Si", 0.1223, 0.875, 0.2154], ["Ge", 0.3778, 0.625, 0.2154], ["Si", 0.6223, 0.375, 0.2154], ["Ge", 0.8778, 0.125, 0.2154], ["Si", 0.6223, 0.875, 0.2154], ["Ge", 0.8778, 0.625, 0.2154], ["Si", 0.0027, 0.25, 0.1723], ["Ge", 0.2472, 0.0, 0.1723], ["Si", 0.0027, 0.75, 0.1723], ["Ge", 0.2472, 0.5, 0.1723], ["Si", 0.5027, 0.25, 0.1723], ["Ge", 0.7472, 0.0, 0.1723], ["Si", 0.5027, 0.75, 0.1723], ["Ge", 0.7472, 0.5, 0.1723], ["Si", 0.1223, 0.125, 0.1292], ["Ge", 0.3778, 0.375, 0.1292], ["Si", 0.1223, 0.625, 0.1292], ["Ge", 0.3778, 0.875, 0.1292], ["Si", 0.6223, 0.125, 0.1292], ["Ge", 0.8778, 0.375, 0.1292], ["Si", 0.6223, 0.625, 0.1292], ["Ge", 0.8778, 0.875, 0.1292], ["Si", 0.9929, 0.002, 0.0845], ["Ge", 0.2564, 0.2457, 0.0862], ["Si", 0.013, 0.4934, 0.0847], ["Ge", 0.2517, 0.7455, 0.0889], ["Si", 0.5097, 0.9924, 0.0863], ["Ge", 0.7458, 0.2501, 0.0844], ["Si", 0.5044, 0.4971, 0.0874], ["Ge", 0.7573, 0.7484, 0.0822], ["Si", 0.151, 0.3798, 0.0413], ["Ge", 0.3909, 0.1192, 0.0442], ["Si", 0.1144, 0.857, 0.0493], ["Ge", 0.4015, 0.6424, 0.0482], ["Si", 0.6105, 0.3687, 0.0417], ["Ge", 0.8757, 0.1371, 0.0367], ["Si", 0.634, 0.8857, 0.039], ["Ge", 0.8983, 0.6191, 0.0393], ["Si", 0.0438, 0.2367, 0.0009], ["Ge", 0.2301, 0.9991, 0.0139], ["Si", 0.0559, 0.7206, 0.995], ["Ge", 0.2912, 0.5281, 0.999], ["Si", 0.5165, 0.2213, 0.9944], ["Ge", 0.7018, 0.0569, 0.994], ["Si", 0.5371, 0.735, 0.9988], ["Ge", 0.7398, 0.5017, 0.0038], ["Si", 0.1179, 0.2912, 0.5602], ["N", 0.8054, 0.3836, 0.9678], ["N", 0.3421, 0.3956, 0.4573], ["N", 0.751, 0.0134, 0.6907], ["Si", 0.1431, 0.5612, 0.923], ["N", 0.4004, 0.0169, 0.6073], ["N", 0.9441, 0.1541, 0.7203], ["N", 0.5847, 0.7267, 0.7886], ["Si", 0.3295, 0.9068, 0.5795], ["Si", 0.5034, 0.1285, 0.5972], ["Si", 0.5051, 0.9602, 0.6409], ["N", 0.2842, 0.1236, 0.8277], ["Si", 0.1949, 0.0268, 0.7972], ["N", 0.1883, 0.7607, 0.6893], ["Si", 0.7474, 0.095, 0.6454], ["N", 0.1152, 0.1457, 0.5415], ["N", 0.4511, 0.9398, 0.8109], ["Si", 0.6403, 0.0978, 0.5109], ["N", 0.2266, 0.293, 0.6006], ["Si", 0.9595, 0.2833, 0.6914], ["Si", 0.3551, 0.4391, 0.8289], ["N", 0.6745, 0.4404, 0.6783], ["Si", 0.7373, 0.6744, 0.5354], ["Si", 0.7493, 0.3717, 0.7981], ["N", 0.4136, 0.4103, 0.6885], ["Si", 0.3089, 0.404, 0.5761], ["Si", 0.7404, 0.4171, 0.7253], ["N", 0.4367, 0.8897, 0.5397], ["N", 0.6471, 0.2311, 0.9002], ["Si", 0.0406, 0.7499, 0.6766], ["N", 0.4166, 0.4916, 0.9576], ["Si", 0.5647, 0.3223, 0.5779], ["Si", 0.8621, 0.6755, 0.618], ["N", 0.5669, 0.8328, 0.6174], ["Si", 0.3487, 0.8705, 0.9407], ["Si", 0.8508, 0.0335, 0.4849], ["Si", 0.2388, 0.4775, 0.4896], ["Si", 0.5828, 0.9845, 0.9144], ["N", 0.0056, 0.7368, 0.6248], ["Si", 0.765, 0.4012, 0.6374], ["N", 0.2195, 0.9233, 0.9603], ["N", 0.3008, 0.6931, 0.6723], ["Si", 0.729, 0.3415, 0.9198], ["N", 0.7357, 0.646, 0.8451], ["Si", 0.5189, 0.7152, 0.7411], ["Si", 0.533, 0.5047, 0.6795], ["N", 0.1097, 0.5155, 0.466], ["N", 0.3399, 0.8046, 0.8895], ["Si", 0.3978, 0.9532, 0.4937], ["N", 0.8972, 0.0013, 0.7697], ["N", 0.2201, 0.3771, 0.8122], ["N", 0.8918, 0.398, 0.7187], ["N", 0.6494, 0.9605, 0.7624], ["N", 0.7084, 0.3599, 0.5899], ["N", 0.7288, 0.9834, 0.9415], ["N", 0.4248, 0.2507, 0.9503], ["N", 0.5323, 0.1955, 0.8152], ["Si", 0.7436, 0.5184, 0.4806], ["N", 0.0912, 0.3183, 0.674], ["Si", 0.2743, 0.6816, 0.7235], ["Si", 0.5666, 0.2844, 0.8598], ["Si", 0.4202, 0.2634, 0.674], ["N", 0.4364, 0.3996, 0.7824], ["Si", 0.2623, 0.6444, 0.5568], ["Si", 0.5485, 0.5546, 0.9399], ["N", 0.7528, 0.679, 0.4808], ["N", 0.3754, 0.7642, 0.7509], ["N", 0.8029, 0.7632, 0.5739], ["Si", 0.0913, 0.0341, 0.5782], ["N", 0.9901, 0.0197, 0.9222], ["N", 0.8723, 0.2659, 0.8077], ["Si", 0.8349, 0.9329, 0.5685], ["N", 0.7568, 0.9885, 0.5263], ["N", 0.2128, 0.8648, 0.8135], ["Si", 0.7276, 0.6588, 0.7908], ["Si", 0.9313, 0.4093, 0.938], ["N", 0.0784, 0.2608, 0.8659], ["N", 0.8416, 0.4234, 0.4533], ["N", 0.9856, 0.9248, 0.5626], ["Si", 0.9269, 0.1932, 0.6074], ["N", 0.2755, 0.5911, 0.8304], ["N", 0.2212, 0.4171, 0.9171], ["N", 0.0072, 0.0648, 0.4723], ["N", 0.5788, 0.4924, 0.4801], ["N", 0.4119, 0.8664, 0.4482], ["N", 0.4479, 0.7569, 0.9555], ["N", 0.172, 0.6241, 0.9728], ["N", 0.9494, 0.8678, 0.6975], ["Si", 0.1755, 0.5178, 0.7926], ["Si", 0.1494, 0.1016, 0.4918], ["N", 0.1189, 0.6867, 0.8877], ["Si", 0.887, 0.9156, 0.931], ["Si", 0.8962, 0.0055, 0.7144], ["Si", 0.935, 0.2848, 0.8554], ["N", 0.579, 0.6624, 0.5456], ["Si", 0.6174, 0.7326, 0.6542], ["N", 0.6593, 0.4753, 0.9153], ["Si", 0.1762, 0.2359, 0.8238], ["Si", 0.8418, 0.4287, 0.5691], ["N", 0.7778, 0.5193, 0.7684], ["N", 0.9602, 0.6404, 0.7061], ["N", 0.0357, 0.3016, 0.952], ["Si", 0.5079, 0.7799, 0.569], ["Si", 0.7877, 0.9081, 0.7814], ["N", 0.2972, 0.1658, 0.6742], ["Si", 0.5876, 0.8804, 0.8026], ["N", 0.6, 0.8411, 0.8915], ["N", 0.9863, 0.5478, 0.926], ["Si", 0.1726, 0.2251, 0.6457], ["N", 0.5174, 0.6098, 0.8885], ["N", 0.4277, 0.3676, 0.8715], ["N", 0.7703, 0.7129, 0.6605], ["N", 0.8609, 0.9138, 0.4491], ["N", 0.1181, 0.1057, 0.993], ["Si", 0.376, 0.3823, 0.9232], ["N", 0.6285, 0.6202, 0.9803], ["N", 0.2594, 0.0041, 0.4947], ["N", 0.8643, 0.8008, 0.8932], ["N", 0.257, 0.5439, 0.7455], ["N", 0.29, 0.5421, 0.5981], ["Si", 0.1244, 0.04, 0.9429], ["N", 0.1849, 0.9164, 0.5907], ["N", 0.6705, 0.3147, 0.7562], ["N", 0.4736, 0.9792, 0.6926], ["N", 0.853, 0.5165, 0.6146], ["N", 0.5117, 0.5704, 0.7269], ["N", 0.2812, 0.0035, 0.752], ["N", 0.1295, 0.7001, 0.5482], ["Si", 0.9751, 0.7047, 0.9118], ["Si", 0.2354, 0.7397, 0.8544], ["Si", 0.3926, 0.473, 0.7386], ["N", 0.7535, 0.1595, 0.4782], ["N", 0.567, 0.178, 0.5515], ["N", 0.0628, 0.1272, 0.6208], ["N", 0.3413, 0.5881, 0.5129], ["Si", 0.6441, 0.5374, 0.8673], ["N", 0.7905, 0.5238, 0.5321], ["Si", 0.3643, 0.0795, 0.714], ["Si", 0.4348, 0.0842, 0.8323], ["Si", 0.6175, 0.9468, 0.7124], ["N", 0.3625, 0.7476, 0.5889], ["N", 0.2072, 0.3934, 0.5337], ["Si", 0.8483, 0.7478, 0.7087], ["N", 0.653, 0.408, 0.8368], ["N", 0.5173, 0.6114, 0.6425], ["N", 0.4765, 0.0776, 0.8827], ["N", 0.2282, 0.1456, 0.9193], ["Si", 0.9474, 0.5288, 0.7434], ["Si", 0.3852, 0.1189, 0.9241], ["Si", 0.1443, 0.2787, 0.9144], ["N", 0.0308, 0.5312, 0.7849], ["N", 0.7247, 0.8945, 0.829], ["Si", 0.0747, 0.8029, 0.5796], ["N", 0.5988, 0.7909, 0.7034], ["Si", 0.4913, 0.5409, 0.5235], ["Si", 0.4802, 0.7495, 0.9001], ["N", 0.8108, 0.7625, 0.7614], ["N", 0.4638, 0.1988, 0.7253], ["N", 0.9692, 0.7874, 0.9581], ["N", 0.6071, 0.0711, 0.6303], ["Si", 0.3647, 0.6403, 0.629], ["Si", 0.9454, 0.148, 0.774], ["Si", 0.3362, 0.8805, 0.7803], ["N", 0.5287, 0.0377, 0.4791], ["N", 0.8387, 0.2536, 0.6503], ["Si", 0.5223, 0.2712, 0.7683], ["N", 0.4498, 0.9914, 0.9489], ["N", 0.8648, 0.3533, 0.8929], ["N", 0.9555, 0.3139, 0.5716], ["N", 0.834, 0.0634, 0.6032], ["Si", 0.7339, 0.791, 0.8674], ["N", 0.0865, 0.1386, 0.7943], ["N", 0.4636, 0.4192, 0.5568], ["N", 0.4814, 0.2672, 0.6219]]}, "structure_after_r2scan": {"lattice_angstrom": [[11.106, 0.0, 0.0], [0.0, 11.106, 0.0], [0.0, 0.0, 32.231]], "sites_fractional": [["Si", 0.9785, 0.989, 0.4263], ["Ge", 0.2426, 0.2589, 0.4385], ["Si", 0.9838, 0.4855, 0.4364], ["Ge", 0.2909, 0.7785, 0.4241], ["Si", 0.5002, 0.9878, 0.4282], ["Ge", 0.7697, 0.2722, 0.4333], ["Si", 0.4737, 0.4541, 0.4388], ["Ge", 0.7734, 0.7781, 0.4345], ["Si", 0.1131, 0.371, 0.3891], ["Ge", 0.3751, 0.1332, 0.391], ["Si", 0.123, 0.876, 0.3891], ["Ge", 0.3907, 0.6109, 0.3911], ["Si", 0.6112, 0.3621, 0.391], ["Ge", 0.8844, 0.1382, 0.3843], ["Si", 0.6311, 0.8745, 0.3867], ["Ge", 0.8859, 0.6306, 0.3898], ["Si", 0.0078, 0.2545, 0.3419], ["Ge", 0.25, 0.005, 0.3464], ["Si", 0.0061, 0.75, 0.3449], ["Ge", 0.2438, 0.4993, 0.3477], ["Si", 0.4995, 0.2453, 0.3446], ["Ge", 0.75, 0.0059, 0.3447], ["Si", 0.5046, 0.7491, 0.3457], ["Ge", 0.7435, 0.5012, 0.3488], ["Si", 0.1223, 0.125, 0.3015], ["Ge", 0.3778, 0.375, 0.3015], ["Si", 0.1223, 0.625, 0.3015], ["Ge", 0.3778, 0.875, 0.3015], ["Si", 0.6223, 0.125, 0.3015], ["Ge", 0.8778, 0.375, 0.3015], ["Si", 0.6223, 0.625, 0.3015], ["Ge", 0.8778, 0.875, 0.3015], ["Si", 0.0027, 0.0, 0.2584], ["Ge", 0.2472, 0.25, 0.2584], ["Si", 0.0027, 0.5, 0.2584], ["Ge", 0.2472, 0.75, 0.2584], ["Si", 0.5027, 0.0, 0.2584], ["Ge", 0.7472, 0.25, 0.2584], ["Si", 0.5027, 0.5, 0.2584], ["Ge", 0.7472, 0.75, 0.2584], ["Si", 0.1223, 0.375, 0.2154], ["Ge", 0.3778, 0.125, 0.2154], ["Si", 0.1223, 0.875, 0.2154], ["Ge", 0.3778, 0.625, 0.2154], ["Si", 0.6223, 0.375, 0.2154], ["Ge", 0.8778, 0.125, 0.2154], ["Si", 0.6223, 0.875, 0.2154], ["Ge", 0.8778, 0.625, 0.2154], ["Si", 0.0027, 0.25, 0.1723], ["Ge", 0.2472, 0.0, 0.1723], ["Si", 0.0027, 0.75, 0.1723], ["Ge", 0.2472, 0.5, 0.1723], ["Si", 0.5027, 0.25, 0.1723], ["Ge", 0.7472, 0.0, 0.1723], ["Si", 0.5027, 0.75, 0.1723], ["Ge", 0.7472, 0.5, 0.1723], ["Si", 0.1223, 0.125, 0.1292], ["Ge", 0.3778, 0.375, 0.1292], ["Si", 0.1223, 0.625, 0.1292], ["Ge", 0.3778, 0.875, 0.1292], ["Si", 0.6223, 0.125, 0.1292], ["Ge", 0.8778, 0.375, 0.1292], ["Si", 0.6223, 0.625, 0.1292], ["Ge", 0.8778, 0.875, 0.1292], ["Si", 0.9906, 0.0034, 0.0843], ["Ge", 0.2539, 0.247, 0.086], ["Si", 0.0101, 0.4957, 0.0845], ["Ge", 0.2492, 0.7477, 0.0892], ["Si", 0.507, 0.994, 0.0862], ["Ge", 0.7425, 0.2518, 0.0844], ["Si", 0.501, 0.4996, 0.0872], ["Ge", 0.755, 0.7496, 0.0822], ["Si", 0.147, 0.3812, 0.0409], ["Ge", 0.3867, 0.1205, 0.0431], ["Si", 0.1114, 0.8579, 0.0491], ["Ge", 0.3968, 0.6451, 0.0475], ["Si", 0.6055, 0.3705, 0.0414], ["Ge", 0.8716, 0.139, 0.036], ["Si", 0.6312, 0.8873, 0.0385], ["Ge", 0.8934, 0.6203, 0.0383], ["Si", 0.0382, 0.2394, 0.0007], ["Ge", 0.2241, 0.0013, 0.0137], ["Si", 0.0487, 0.7246, 0.9947], ["Ge", 0.2835, 0.5307, 0.9989], ["Si", 0.5106, 0.2243, 0.9938], ["Ge", 0.6953, 0.0601, 0.9935], ["Si", 0.5316, 0.7378, 0.9981], ["Ge", 0.7317, 0.5036, 0.0031], ["Si", 0.1054, 0.299, 0.5595], ["N", 0.7947, 0.3859, 0.9665], ["N", 0.3357, 0.3978, 0.4569], ["N", 0.7384, 0.0204, 0.6899], ["Si", 0.1334, 0.5632, 0.923], ["N", 0.3897, 0.0235, 0.6056], ["N", 0.9333, 0.1609, 0.7192], ["N", 0.5736, 0.7315, 0.7877], ["Si", 0.3186, 0.9139, 0.578], ["Si", 0.4919, 0.1356, 0.596], ["Si", 0.4933, 0.9667, 0.6399], ["N", 0.2734, 0.1283, 0.8266], ["Si", 0.1834, 0.031, 0.7967], ["N", 0.1771, 0.7677, 0.6883], ["Si", 0.7346, 0.1015, 0.6445], ["N", 0.1052, 0.1535, 0.5406], ["N", 0.4405, 0.945, 0.8103], ["Si", 0.6317, 0.1051, 0.5103], ["N", 0.2138, 0.3009, 0.5996], ["Si", 0.9468, 0.2897, 0.6903], ["Si", 0.3436, 0.4436, 0.828], ["N", 0.6607, 0.4459, 0.6773], ["Si", 0.7266, 0.6801, 0.5349], ["Si", 0.7382, 0.3763, 0.797], ["N", 0.3997, 0.4166, 0.6873], ["Si", 0.2973, 0.4106, 0.5752], ["Si", 0.7276, 0.4231, 0.7244], ["N", 0.4265, 0.8945, 0.5383], ["N", 0.6379, 0.2341, 0.8983], ["Si", 0.0295, 0.7572, 0.6757], ["N", 0.4068, 0.4949, 0.9568], ["Si", 0.5528, 0.3298, 0.5772], ["Si", 0.8516, 0.6824, 0.6172], ["N", 0.5559, 0.8393, 0.6164], ["Si", 0.3408, 0.8728, 0.9404], ["Si", 0.8425, 0.0373, 0.4847], ["Si", 0.2321, 0.4828, 0.4889], ["Si", 0.574, 0.9881, 0.9139], ["N", 0.9951, 0.7442, 0.6232], ["Si", 0.7535, 0.4082, 0.6372], ["N", 0.2117, 0.9257, 0.96], ["N", 0.2895, 0.6996, 0.6714], ["Si", 0.7193, 0.3434, 0.9189], ["N", 0.7258, 0.6507, 0.844], ["Si", 0.5075, 0.7207, 0.7405], ["Si", 0.5191, 0.5109, 0.6784], ["N", 0.1063, 0.5216, 0.4627], ["N", 0.3305, 0.8061, 0.8892], ["Si", 0.3896, 0.9607, 0.4929], ["N", 0.8856, 0.0071, 0.7683], ["N", 0.2081, 0.3822, 0.811], ["N", 0.8789, 0.4052, 0.7168], ["N", 0.6381, 0.9651, 0.7618], ["N", 0.6959, 0.3683, 0.5894], ["N", 0.7209, 0.9865, 0.9409], ["N", 0.417, 0.2539, 0.9498], ["N", 0.5201, 0.2004, 0.8142], ["Si", 0.7345, 0.5228, 0.4802], ["N", 0.0774, 0.3255, 0.6722], ["Si", 0.263, 0.6882, 0.7227], ["Si", 0.5557, 0.2897, 0.8585], ["Si", 0.4078, 0.2697, 0.6731], ["N", 0.4242, 0.4044, 0.7812], ["Si", 0.2528, 0.6529, 0.5553], ["Si", 0.5395, 0.557, 0.9391], ["N", 0.7436, 0.6835, 0.48], ["N", 0.3643, 0.7699, 0.7501], ["N", 0.7926, 0.77, 0.5729], ["Si", 0.0797, 0.0413, 0.5773], ["N", 0.9815, 0.022, 0.9224], ["N", 0.8624, 0.2718, 0.8062], ["Si", 0.8239, 0.9392, 0.5681], ["N", 0.7463, 0.9943, 0.5255], ["N", 0.201, 0.8695, 0.8125], ["Si", 0.7169, 0.6651, 0.7898], ["Si", 0.9216, 0.4112, 0.9374], ["N", 0.0688, 0.2643, 0.8653], ["N", 0.8342, 0.4287, 0.4526], ["N", 0.9741, 0.9322, 0.5613], ["Si", 0.9143, 0.1998, 0.6065], ["N", 0.2646, 0.5959, 0.8292], ["N", 0.2115, 0.4206, 0.9163], ["N", 0.9988, 0.0704, 0.4719], ["N", 0.5707, 0.496, 0.4795], ["N", 0.4039, 0.8749, 0.4468], ["N", 0.4418, 0.7605, 0.9548], ["N", 0.1634, 0.626, 0.9725], ["N", 0.9368, 0.8748, 0.6959], ["Si", 0.1628, 0.5231, 0.7919], ["Si", 0.1407, 0.109, 0.4915], ["N", 0.1094, 0.6883, 0.8875], ["Si", 0.8779, 0.9177, 0.9312], ["Si", 0.8838, 0.0123, 0.7132], ["Si", 0.9259, 0.2905, 0.8542], ["N", 0.5683, 0.669, 0.5444], ["Si", 0.6057, 0.7389, 0.6535], ["N", 0.6484, 0.4765, 0.914], ["Si", 0.1657, 0.2405, 0.8231], ["Si", 0.8296, 0.4354, 0.5688], ["N", 0.7659, 0.526, 0.7668], ["N", 0.948, 0.6475, 0.7048], ["N", 0.0267, 0.3045, 0.9517], ["Si", 0.4974, 0.7861, 0.5685], ["Si", 0.777, 0.9136, 0.7805], ["N", 0.2847, 0.172, 0.6727], ["Si", 0.5768, 0.8852, 0.8022], ["N", 0.5907, 0.846, 0.8903], ["N", 0.9761, 0.5504, 0.9256], ["Si", 0.1604, 0.2321, 0.6447], ["N", 0.5094, 0.614, 0.8877], ["N", 0.4162, 0.3711, 0.8706], ["N", 0.7585, 0.7196, 0.6591], ["N", 0.855, 0.9178, 0.4487], ["N", 0.1122, 0.1082, 0.9926], ["Si", 0.3663, 0.3855, 0.9226], ["N", 0.621, 0.6219, 0.9793], ["N", 0.2513, 0.0121, 0.4938], ["N", 0.8544, 0.8037, 0.8931], ["N", 0.2437, 0.5501, 0.7444], ["N", 0.2794, 0.5499, 0.5962], ["Si", 0.1164, 0.0424, 0.9428], ["N", 0.1739, 0.9238, 0.5887], ["N", 0.6586, 0.3202, 0.7552], ["N", 0.4623, 0.9855, 0.6915], ["N", 0.8412, 0.5236, 0.6139], ["N", 0.4976, 0.5766, 0.7256], ["N", 0.2702, 0.0088, 0.7512], ["N", 0.1205, 0.709, 0.5461], ["Si", 0.9655, 0.7069, 0.9113], ["Si", 0.2254, 0.7421, 0.8542], ["Si", 0.3795, 0.4785, 0.7377], ["N", 0.7464, 0.1641, 0.4775], ["N", 0.556, 0.1857, 0.5503], ["N", 0.0506, 0.1344, 0.6195], ["N", 0.3318, 0.5949, 0.5112], ["Si", 0.635, 0.5415, 0.8665], ["N", 0.7815, 0.53, 0.5312], ["Si", 0.3525, 0.085, 0.7129], ["Si", 0.4238, 0.089, 0.8321], ["Si", 0.6059, 0.9529, 0.7119], ["N", 0.3512, 0.7547, 0.5877], ["N", 0.1959, 0.3999, 0.5325], ["Si", 0.8355, 0.7543, 0.7075], ["N", 0.6421, 0.4133, 0.8354], ["N", 0.5057, 0.6178, 0.6412], ["N", 0.4663, 0.0808, 0.8822], ["N", 0.2189, 0.1484, 0.9188], ["Si", 0.9351, 0.5352, 0.7419], ["Si", 0.3758, 0.122, 0.9238], ["Si", 0.1347, 0.2817, 0.9139], ["N", 0.0179, 0.5374, 0.7838], ["N", 0.7152, 0.8982, 0.8281], ["Si", 0.0641, 0.8101, 0.578], ["N", 0.587, 0.7965, 0.7026], ["Si", 0.4814, 0.5473, 0.5226], ["Si", 0.4719, 0.753, 0.8995], ["N", 0.7998, 0.7683, 0.76], ["N", 0.4507, 0.2058, 0.7239], ["N", 0.9613, 0.7899, 0.9574], ["N", 0.5948, 0.0784, 0.6291], ["Si", 0.3529, 0.6468, 0.6281], ["Si", 0.9347, 0.1536, 0.773], ["Si", 0.3256, 0.8859, 0.7798], ["N", 0.5212, 0.0445, 0.478], ["N", 0.8262, 0.2593, 0.6492], ["Si", 0.5105, 0.2763, 0.7674], ["N", 0.4416, 0.9942, 0.9484], ["N", 0.8555, 0.3563, 0.8921], ["N", 0.9429, 0.3202, 0.5705], ["N", 0.8214, 0.0693, 0.6025], ["Si", 0.7246, 0.7955, 0.8667], ["N", 0.0751, 0.143, 0.7936], ["N", 0.4521, 0.4258, 0.5555], ["N", 0.4691, 0.274, 0.6207]]}, "definitions": "The barrier for holes is the channel's valence edge less the insulator's, and that for electrons is the insulator's conduction edge less the channel's. By our own rule, the glass's valence edge passes over one filled level for every 20 anions, which in oxides usually puts it 0.2 to 0.7 eV under the highest, and with nitrogen can put it further. Its conduction edge passes over up to as many empty levels that are spread over fewer than ten atoms.", "notes_on_the_results": {"why_null": "Most of this design's stacks have no gap, so charge can cross their interfaces and pin the line-up. The mean barriers are left null, as are those of each stack with no gap."}, "run_times": ["r²SCAN and HSE06 on the channel's crystal in our DFT code (8 atoms): 40 s on 16 vCPUs (AMD EPYC).", "melt, quench and vibrations of the glass with PET-MAD, 6 runs (133 atoms): 1,193 to 2,616 s each on 4 vCPUs (AMD EPYC, Intel Xeon).", "r²SCAN relaxation of the glass in our DFT code, 4 runs (133 atoms): 79 to 290 s each on 16 vCPUs (AMD EPYC, Intel Xeon).", "levels of the glass in our DFT code, once with HSE06 and twice with dielectric-dependent PBE0, 4 runs (133 atoms): 159 to 554 s each on 16 vCPUs (AMD EPYC).", "r²SCAN relaxation of the glass in our DFT code, with no result, 2 runs: 426 to 489 s each on 16 vCPUs (AMD EPYC, Intel Xeon).", "melt and quench of the insulator on the channel with PET-MAD, 10 runs (262 atoms): 524 to 1,491 s each on 16 vCPUs (AMD EPYC, Intel Xeon).", "r²SCAN relaxation of the stack in our DFT code, 10 runs (262 atoms): 174 to 521 s each on 16 vCPUs (Intel Xeon)."]}